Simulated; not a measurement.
{"formula": "AcGeSbO6", "space_group": "P-31c", "property": "band gap", "method": {"name": "HSE06, without phonons or spin–orbit coupling, but for the values that name the coupling", "program": "dft", "known_error": "In our tests on crystals other than halides to which it gave 4 to 6 eV, HSE06 missed 14 measured band gaps by 0.4 eV on average, nearly always too narrow, and 28 edges of absorption by as much, either way."}, "notes": ["HSE06's band edges were sought on its k-mesh, at points where the ground state's bands lie at or near their edges, and where its own levels pointed to a narrower gap. So a place that symmetry doesn't fix is usually taken from those bands, and is only rough.", "The change that spin–orbit coupling makes to the gap is from HSE06 made self-consistent with it.", "Coordinates of k are in the reciprocal axes of the conventional cell."], "values": {"band_gap_eV": 5.18, "gap_type": "indirect", "valence_top_at": "near k = (0.25, 0, 0)", "conduction_bottom_at": "Γ", "least_direct_gap_eV": 5.36, "least_direct_gap_at": "Γ", "band_gap_with_spin_orbit_eV": 5.13, "least_direct_gap_with_spin_orbit_eV": 5.24}, "structure": {"cell": {"a": 5.156, "c": 10.843}, "sites": [["Ac", "2b", 0, 0, 0], ["Ge", "2c", "1/3", "2/3", 0.25], ["Sb", "2d", "2/3", "1/3", 0.25], ["O", "12i", 0.0115, 0.3864, 0.1492]], "relaxed_in": "r²SCAN", "starting_structure": "a calculated one from the Alexandria database"}, "ground_state": {"method": "r²SCAN", "program": "dft", "energy_above_hull_meV_per_atom": 0, "band_gap_eV": 4.14, "band_gap_with_spin_orbit_eV": 4.11, "magnetic_order": "none"}, "run_times": {"this_property": ["HSE06 single point (18 atoms, 32 k-points): 35 s on 16 vCPUs (AMD EPYC).", "HSE06+SOC single point (18 atoms, 32 k-points): 5.1 min on 32 vCPUs (AMD EPYC).", "Together these used 2.9 vCPU-hours."]}}